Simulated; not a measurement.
{"subject": "Segregation of P in place of Ni to the Σ7 (321)[-111] symmetric tilt boundary of NiAl (CsCl type)", "series": ["Guests in place of Ni at the Σ7 (321)[-111] symmetric tilt boundary of NiAl (CsCl type), in which the guest changes", "P in place of Ni at the grain boundaries of NiAl (CsCl type), in which the boundary changes"], "method": "Plane-wave PAW r²SCAN, at a cutoff of 480 eV, with no spin–orbit coupling, zero-point energy or entropy. The periodic cell has 204 sites and one guest for every 0.92 nm² of the boundary, 9.1 Å from its images. Its size is fixed, and its second boundary, whose atoms are held, is 13.2 Å away. The learned potential PET-MAD proposed forms at the boundary from 58 starts. r²SCAN relaxed 6 of those forms, mostly the likeliest to be lowest. The perfect crystal, in a cell of 128 sites, was searched likewise. Throughout, the perfect crystal included, the guest replaces one Ni atom. It may prefer another sort of site, which isn't compared here. A guest beside a vacancy wasn't tried, and a large one may lie lower there. Relaxations ran to 0.015 eV/Å, looser than the program's default, on 4 k-points with a Gaussian smearing of 0.25 eV. Each energy is a single point on 24 k-points, at a smearing of 0.15 eV, with a search for lower electronic states, extrapolated to no smearing. In those the program solves a few k-points and interpolates to the rest, which isn't its default, and the search's trials take a coarser mesh. The other cells' meshes are about as dense. The other methods are such single points on r²SCAN's lowest structures, scaled to their own volume of NiAl: PBEsol (360 eV, lengths × 0.9993) and RPBE (360 eV, lengths × 1.0186). Neighbours are an element's atoms up to 1.25 times as far as its nearest. A Bader charge is left out where the program warned that the basins are ill-defined. A segregation energy is a form's energy less that of the guest's lowest form in the perfect crystal, so a negative one means that the boundary binds it. Whether the guest would dissolve or precipitate isn't tested.", "known_errors": "In our tests on 6 cases in conducting compounds, twice the area moved the lowest segregation energy by 0.03 eV on average (3% of the mean size, and at most 0.05 eV), and the change in the work of separation by 0.02 eV on average (2% of the mean size, and at most 0.03 eV). Harder searches on other potentials found a form over 0.05 eV lower, in the bulk or at the boundary, in 1 of 20 random cases, and on the faces in 1 of 20. The wider cells were of NiAl, RuAl and TiN, the searches were in those, ZrN and TaN, and neither had a silicide or an antisite.", "lab_check": "Too few measurements could be compared to pass or fail our segregation energies in conducting compounds. Against the only one, a loosely measured free energy in NiAl, r²SCAN bound the guest too strongly, by 438% of the measured size.", "clean_boundary": {"method": "r²SCAN", "crystal": "CsCl type", "sigma": 7, "disorientation_deg": 38.21, "energy_J_m2": 1.101, "excess_volume_A": 0.23, "work_of_separation_J_m2": 3.0, "roomiest_hole_radius_A": 1.91, "roomiest_hole_radius_in_the_bulk_A": 1.6, "repeat_in_coincidence_cells": 1, "found_by": "A search of 787 trials on interatomic potentials, ranked by the learned PET-MAD, varied the grains' slide, the boundary's number of atoms and its repeat, at the crystal's composition. r²SCAN relaxed the lowest candidates, and this is the lowest of those that ended soundly, or the simplest that ties with it."}, "in_the_perfect_crystal": [{"form": "in place of Ni", "r²SCAN": {"site_without_the_guest": {"neighbours": "8 Al at a mean 2.48 Å and 6 Ni at a mean 2.86 Å", "Voronoi_volume_A3": 11.7}, "guest_to_neighbours_A": {"Al": [2.55, 2.55, 2.55, 2.55, 2.55, 2.55, 2.56, 2.56], "Ni": [2.88, 2.89, 2.89, 2.9, 2.9, 2.9]}, "guest_Voronoi_volume_A3": 12.6, "largest_move_of_the_host_A": 0.08, "guest_Bader_charge_e": -2.03}}], "at_the_boundary": [{"form": "in place of Ni, 0.8 Å from the plane (the roomiest site)", "such_places_per_nm2": 3.26, "r²SCAN": {"site_without_the_guest": {"neighbours": "7 Al at a mean 2.55 Å and 5 Ni at a mean 2.90 Å", "Voronoi_volume_A3": 13.3}, "guest_off_that_site_A": 0.64, "guest_to_neighbours_A": {"Ni": [2.28, 2.34, 2.37], "Al": [2.41, 2.45, 2.54, 2.55]}, "guest_Voronoi_volume_A3": 13.7, "largest_move_of_the_host_A": 0.36, "segregation_energy_eV": -1.65}}, {"form": "in place of Ni, on the plane", "such_places_per_nm2": 3.26, "r²SCAN": {"site_without_the_guest": {"neighbours": "7 Al at a mean 2.50 Å and 6 Ni at a mean 2.92 Å", "Voronoi_volume_A3": 13.0}, "guest_off_that_site_A": 1.44, "guest_to_neighbours_A": {"Ni": [2.24, 2.3], "Al": [2.37, 2.39, 2.42, 2.49, 2.59]}, "guest_Voronoi_volume_A3": 13.7, "largest_move_of_the_host_A": 0.65, "guest_Bader_charge_e": -1.96, "segregation_energy_eV": -1.19}}, {"form": "off its site, 0.6 Å from the plane, with one Ni site (the tightest) left empty 1.9 Å away", "such_places_per_nm2": 3.26, "r²SCAN": {"site_without_the_guest": {"neighbours": "7 Al at a mean 2.41 Å and 5 Ni at a mean 2.71 Å", "Voronoi_volume_A3": 11.2}, "guest_off_that_site_A": 1.9, "guest_to_neighbours_A": {"Ni": [2.14, 2.21, 2.39], "Al": [2.34, 2.35, 2.46, 2.56]}, "guest_Voronoi_volume_A3": 12.7, "largest_move_of_the_host_A": 0.96, "guest_Bader_charge_e": -1.65, "segregation_energy_eV": -1.15}}, {"form": "in place of Ni, 1.3 Å from the plane", "such_places_per_nm2": 3.26, "r²SCAN": {"site_without_the_guest": {"neighbours": "7 Al at a mean 2.48 Å and 6 Ni at a mean 2.78 Å", "Voronoi_volume_A3": 11.9}, "guest_off_that_site_A": 0.84, "guest_to_neighbours_A": {"Ni": [2.17, 2.3, 2.37], "Al": [2.39, 2.53, 2.64, 2.66, 2.73, 2.91, 2.91]}, "guest_Voronoi_volume_A3": 12.7, "largest_move_of_the_host_A": 0.63, "guest_Bader_charge_e": -1.58, "segregation_energy_eV": -1.14}}, {"form": "off its site, 0.4 Å from the plane, with one Ni site left empty 2.7 Å away", "such_places_per_nm2": 3.26, "r²SCAN": {"site_without_the_guest": {"neighbours": "7 Al at a mean 2.48 Å and 6 Ni at a mean 2.80 Å", "Voronoi_volume_A3": 12.1}, "guest_off_that_site_A": 2.74, "guest_to_neighbours_A": {"Ni": [2.07, 2.16, 2.43, 2.43], "Al": [2.24, 2.51, 2.57, 2.77]}, "guest_Voronoi_volume_A3": 12.2, "largest_move_of_the_host_A": 1.04, "segregation_energy_eV": -1.06}}, {"form": "off its site, on the plane, with one Ni site left empty 1.7 Å away", "such_places_per_nm2": 3.26, "r²SCAN": {"site_without_the_guest": {"neighbours": "7 Al at a mean 2.45 Å and 6 Ni at a mean 2.81 Å", "Voronoi_volume_A3": 11.9}, "guest_off_that_site_A": 1.67, "guest_to_neighbours_A": {"Ni": [2.18, 2.21], "Al": [2.29, 2.32, 2.53, 2.57]}, "guest_Voronoi_volume_A3": 13.4, "largest_move_of_the_host_A": 0.78, "guest_Bader_charge_e": -1.77, "segregation_energy_eV": -1.01}}], "lowest_form": {"segregation_energy_eV": {"r²SCAN": -1.65, "PBEsol": -1.49, "RPBE": -1.39}, "agreement": "The methods agree on the sign. In r²SCAN, PBEsol and RPBE the boundary binds the guest. They span 0.26 eV, or 16% of the largest."}, "cohesion": {"method": "The cell is parted at the weakest cut that was found for the clean boundary (others may be as weak) by 13 Å of vacuum, with a dipole correction, and relaxed. The change in the work of separation is the guest's energy on the faces less that in its lowest form at the boundary (Rice and Wang's measure), so a positive one strengthens it and a negative one embrittles it. This is ideal brittle parting, with no plasticity, and it matters only as far as the guest gathers there. r²SCAN relaxed 3 of the potential's forms on the faces.", "lab_check": "Too few measurements could be compared to pass or fail our changes to cohesion in conducting compounds. r²SCAN had the right sign for 0 of 2 guests that mechanical tests find to strengthen NiAl's boundaries, or for 2 of 2 with the guest left where the cut finds it. No other compound was checked.", "with_the_guest_in_its_lowest_form_on_or_just_under_either_face": {"form": "0.3 Å beyond the outermost plane of a face that ends in Al and Ni, with one Ni site left empty 1.9 Å away", "r²SCAN": {"site_without_the_guest": {"neighbours": "7 Al at a mean 2.49 Å and 5 Ni at a mean 2.85 Å", "Voronoi_volume_A3": 14.0}, "guest_off_that_site_A": 1.95, "guest_to_neighbours_A": {"Ni": [2.25, 2.31], "Al": [2.48, 2.57, 2.6]}, "largest_move_of_the_host_A": 0.16, "guest_Bader_charge_e": -1.28, "change_in_work_function_eV": 0.08, "segregation_energy_eV": -2.76}, "change_in_work_of_separation_eV_per_guest": {"r²SCAN": -1.11, "PBEsol": -0.94, "RPBE": -0.96}, "at_this_coverage": {"r²SCAN": {"J_m2": -0.19, "percent_of_the_clean_work": -6.4}}, "agreement": "The methods agree on the sign. In r²SCAN, PBEsol and RPBE it lowers the work of separation of the boundary. They span 0.17 eV, or 15% of the largest."}, "with_the_guest_left_where_that_cut_finds_it": "the same form"}, "structure": {"about": "The lowest form at the boundary, relaxed in r²SCAN, in Å, from the guest outwards. The boundary is normal to z.", "cell": [[8.267, -6.186, 0.0], [6.614, 6.186, 0.0], [0.0, 0.0, 26.488]], "atoms": "P 0.00 0.00 0.00; Ni -0.30 1.70 1.49; Ni 1.17 1.91 -0.66; Ni 1.17 -2.03 0.33; Al 0.58 -0.55 2.27; Al -1.32 1.93 -0.71; Al 2.23 -0.27 -1.18; Al -1.32 -2.16 0.33; Ni -1.95 -0.52 2.18; Al 0.36 -2.36 -2.02; Al -2.93 -0.29 -1.14; Al 2.21 1.78 1.51; Al 0.31 1.50 -2.85; Al -2.79 1.76 1.49; Ni 3.04 -0.54 2.13; Al -1.27 -0.67 -3.49; Ni 1.25 -0.68 -3.55; Ni -2.15 -2.46 -2.05; Ni -2.24 1.52 -2.83; Al 0.39 3.97 0.36; Al -1.11 1.25 3.71; Ni 1.39 1.25 3.69; Al -1.04 -2.70 2.99; Ni -0.44 -4.13 -0.67; Al 3.68 1.94 -0.67; Ni 2.74 1.56 -2.83; Ni 1.51 -2.69 2.91; Ni -0.46 3.73 -1.99; Ni 2.84 -2.44 -2.03; Al 3.65 -2.19 0.37; Ni -3.74 1.98 -0.66; Ni -3.69 -2.20 0.35; Ni -2.05 3.95 0.39; Ni -0.26 -0.96 4.48; Al 0.62 3.48 2.99; Al 0.52 -4.40 1.46; Al 2.02 -4.19 -0.65; Ni 4.71 -0.18 -0.38; Al 2.00 3.85 -1.94; Al -4.44 -0.52 1.95; Ni -1.80 3.50 2.92; Al 2.25 -0.95 4.45; Al 3.69 -0.67 -3.51; Ni -0.50 -2.88 -4.28; Ni -3.71 -0.70 -3.55; Ni -0.52 1.08 -5.06; Ni 4.66 1.79 1.48; Al -2.96 3.90 -1.91; Ni -3.47 -2.65 2.93; Ni -3.61 1.19 3.65; Ni -5.27 -0.19 -0.46; Al -2.73 -0.94 4.46; Al 3.86 1.26 3.67; Ni 1.17 3.35 -4.26; Al 2.00 -2.91 -4.29; Al -1.31 3.30 -4.28; Ni 1.08 -4.68 -2.80; Al 1.98 1.09 -5.09; Al -4.67 1.45 -2.76; Al 3.93 -2.72 2.99; Ni -5.25 1.75 1.47; Al 5.49 -0.51 1.98; Al 0.36 -1.12 -5.80; Al -2.97 -2.90 -4.31; Al -2.99 1.08 -5.08; Ni -0.30 5.65 2.04; Ni -0.26 3.05 5.22; Al 0.56 0.83 5.97; Al 0.58 -3.17 5.18; Al 5.27 1.44 -2.77; Ni -0.29 -4.97 3.63; Ni -2.11 -1.14 -5.83; Ni -1.93 0.82 5.96; Ni -1.91 -3.15 5.23; Al 2.23 3.04 5.20; Ni 4.73 -0.94 4.39; Ni -3.78 3.31 -4.20; Ni 2.84 -1.14 -5.81; Al -2.73 3.03 5.18; Ni 3.04 0.83 5.94; Ni 4.46 1.08 -5.04; Ni 3.04 -3.17 5.22; Ni -5.19 -0.93 4.39; Al -1.07 5.25 4.40; Al -1.11 -1.38 6.76; Ni 1.37 -1.40 6.72; Al 7.07 -0.26 -0.99; Al -6.23 -0.67 -3.45; Al 0.34 2.85 -6.57; Ni 6.22 -0.70 -3.51; Al -6.07 1.23 3.65; Al 0.33 -5.11 -5.07; Al -4.41 0.81 5.96; Ni 1.17 -3.34 -6.57; Ni -2.13 2.85 -6.57; Ni 1.18 0.65 -7.36; Al -1.30 0.65 -7.34; Al -4.60 -1.12 -5.81; Ni -5.47 1.07 -5.01; Al -1.31 -3.35 -6.58; Ni -0.46 5.05 -5.81; Ni 2.83 2.85 -6.58; Ni -3.59 -1.39 6.75; Al 3.86 -1.38 6.72; Al 5.32 -1.13 -5.78; Al -1.12 2.59 7.50; Ni 1.35 2.61 7.48; Ni 1.38 -5.37 5.93; Al 5.52 0.82 5.94; Al 3.65 -3.35 -6.55; Al 3.66 0.64 -7.33; Ni -0.47 -1.57 -8.07; Ni -0.24 0.40 8.26; Al 0.55 4.81 6.72; Ni -3.78 0.65 -7.35; Ni -0.30 -3.59 7.47; Ni -1.93 4.80 6.70; Al 1.99 -1.56 -8.10; Al 2.23 0.38 8.20; Al 2.19 -3.61 7.49; Al -2.74 0.38 8.21; Ni -3.61 2.60 7.46; Al -2.97 -1.56 -8.11; Al 3.84 2.59 7.50; Al 0.54 -1.83 9.00; Ni -0.51 2.40 -8.89; Ni 4.49 -1.57 -8.05; Ni 1.18 4.62 -8.07; Al 1.98 2.40 -8.87; Al -1.31 4.63 -8.10; Ni -1.94 -1.87 9.06; Ni 4.72 0.39 8.24; Ni 6.15 0.64 -7.34; Al 0.38 0.22 -9.62; Al 0.33 -3.79 -8.86; Al -2.98 2.40 -8.86; Al -6.26 0.65 -7.32; Ni 3.02 -1.87 9.04; Ni -5.20 0.39 8.26; Ni -2.08 0.26 -9.64; Ni -2.17 -3.79 -8.89; Ni -0.29 4.32 9.05; Ni 2.80 -3.79 -8.89; Al 0.57 -5.81 8.20; Al 0.50 2.13 9.82; Ni 2.88 0.26 -9.64; Al -4.42 -1.83 9.01; Ni -2.02 2.16 9.77; Al -2.77 4.36 8.99; Ni 2.94 2.16 9.77; Al -1.07 0.01 10.48; Ni 1.47 -0.05 10.44; Al -1.35 -2.02 -10.28; Ni 1.09 -2.06 -10.34; Ni 1.28 -4.03 9.76; Al -4.58 0.23 -9.62; Al -1.16 -4.06 9.82; Al -4.46 2.13 9.82; Al 5.34 0.22 -9.61; Ni -3.50 -0.04 10.45; Al 3.61 -2.02 -10.28; Al 0.30 4.17 -10.28; Al 3.89 0.00 10.47; Ni -3.88 -2.05 -10.35; Ni -2.22 4.13 -10.35; Ni 1.23 2.01 -11.22; Ni -0.34 -2.30 11.26; Al -1.25 1.97 -11.32; Al 2.14 -2.40 11.33; Ni -0.45 -0.34 -11.79; Al -2.82 -2.40 11.33; Ni -7.04 0.26 -9.64; Al 2.04 -0.29 -11.79; Ni -0.43 -4.17 -11.22; Ni 1.31 3.89 11.26; Ni -3.73 2.01 -11.22; Al -1.16 3.79 11.33; Al 3.71 1.97 -11.32; Al -6.03 0.01 10.48; Al -2.93 -0.29 -11.79; Al 2.06 -4.22 -11.32; Ni 6.43 -0.05 10.44; Ni 4.62 -2.30 11.25; Al 2.06 1.75 12.25; Al 0.50 -0.47 12.56; Ni 4.51 -0.34 -11.79; Al -2.90 1.75 12.25; Ni -1.99 -0.52 12.56; Ni -0.50 1.68 12.71; Ni 2.97 -0.52 12.56; Ni -5.41 -0.34 -11.79; Al 0.41 -4.44 12.25; Ni 1.26 -2.48 -12.86; Al -1.18 -2.51 -12.89; Al -4.46 -0.47 12.56; Al 0.48 3.67 -12.89; Ni -2.05 3.70 -12.86; Ni 4.46 1.68 12.71; Ni -3.70 -2.48 -12.86; Al 3.78 -2.51 -12.89; Al 5.46 -0.47 12.56; Al 7.00 -0.29 -11.79; Ni -0.34 5.67 12.56; Ni -5.46 1.68 12.71"}, "run_times": ["relaxations with the learned potential PET-MAD, which propose the guest's sites, 3 runs (128 to 204 atoms): 58 to 702 s each on 16 vCPUs (AMD EPYC, Intel Xeon).", "r²SCAN relaxation, 2 runs (128 atoms): 86 to 155 s each on 8 vCPUs (AMD EPYC).", "r²SCAN single point, with a search for lower electronic states, in the DFT code, 4 runs (128 to 204 atoms): 30 to 73 s each on one H200.", "PBEsol stresses of the perfect crystal, for its lattice, in the DFT code (2 atoms): 5 s on 16 vCPUs (AMD EPYC).", "PBEsol single point, with a search for lower electronic states, in the DFT code, 3 runs (128 to 204 atoms): 17 to 28 s each on one H200.", "PBEsol single point, with a search for lower electronic states, in the DFT code (128 atoms): 56 s on 16 vCPUs (AMD EPYC).", "RPBE stresses of the perfect crystal, for its lattice, in the DFT code (2 atoms): 7 s on 16 vCPUs (AMD EPYC).", "RPBE single point, with a search for lower electronic states, in the DFT code, 3 runs (128 to 204 atoms): 18 to 34 s each on one H200.", "RPBE single point, with a search for lower electronic states, in the DFT code (128 atoms): 88 s on 16 vCPUs (AMD EPYC).", "r²SCAN relaxation, 2 runs (204 atoms): 14 s each on one H200.", "r²SCAN relaxation, 12 runs (204 atoms): 133 to 776 s each on 16 vCPUs (AMD EPYC, Intel Xeon).", "r²SCAN single point, with a search for lower electronic states, in the DFT code, 6 runs (204 atoms): 747 to 1,968 s each on 16 vCPUs (AMD EPYC, AMD EPYC 9755, Intel Xeon).", "PBEsol single point, with a search for lower electronic states, in the DFT code, 2 runs (204 atoms): 24 to 31 s each on one H100.", "RPBE single point, with a search for lower electronic states, in the DFT code, 2 runs (204 atoms): 25 to 33 s each on one H100.", "r²SCAN relaxation, 4 runs (204 atoms): 12 to 22 s each on one H100.", "r²SCAN single point, with a search for lower electronic states, in the DFT code (204 atoms): 76 s on one H100."]}